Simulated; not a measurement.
{"formula": "Ti2VO6", "space_group": "Pnnm", "property": "magnetic ordering temperature, exchange couplings and magnons", "method": {"name": "r²SCAN+U (U = 1.4 eV on Ti and 1 eV on V) fit to collinear orders' energies, with a classical Monte Carlo", "program": "The DFT code and UppASD 6.0.2", "known_error": "On oxides and fluorides with a U it was mostly too low, and came within a quarter of the measured ordering temperature for 7 of 9 in our first test but only 1 of 11 in a second, where it gave 0.1 to 2 times the measured one, and it was far too high for a ferromagnetic iodide."}, "notes": ["The couplings are from the energies of collinear orders, with the relaxed crystal held. 16 runs were made, in cells of up to 36 atoms. The k-meshes have 24 to 48 points.", "The magnons are from linear spin-wave theory without anisotropy.", "The Curie–Weiss temperature is much rougher than an ordering temperature, and can have the wrong sign where couplings compete.", "A coupling's neighbours are the number of such pairs that an atom of its first site has, on average.", "With the same couplings, quantum spins S would have mean-field and Curie–Weiss temperatures (S + 1)/S times as large as these classical ones.", "With a U the couplings and magnons may still be too strong. Classical spins order too low, which can hide that in the temperature.", "The remaining notes are on the crystal's structure and ground state.", "r²SCAN+U can choose the wrong magnetic order, or give one to a crystal that really has none.", "A U can give moments to a compound with one d electron that really has none, as it does the metal SrVO₃, and VO₂, whose ions really pair."], "structure": {"cell": {"a": 4.665, "b": 4.969, "c": 8.412}, "sites": [["Ti", "4e", 0, 0, 0.1932], ["V", "2c", 0, 0.5, 0], ["O", "4g", 0.1867, 0.18, 0], ["O", "8h", 0.2337, 0.6668, 0.1712]], "relaxed_in": "r²SCAN+U (U = 1.4 eV on Ti and 1 eV on V)", "starting_structure": "a calculated one from the Alexandria database"}, "values": {"neel_temperature_K": 8.0, "mean_field_temperature_K": 10, "curie_weiss_temperature_K": -5.9, "model_keeps_the_order": true, "magnon_bandwidth_meV": 6.0, "fastest_magnon_speed_km_per_s": 2.6, "slowest_magnon_speed_km_per_s": 1.8, "mean_spins_with_what_they_induce_μB": {"V": 1.0}, "chief_couplings": [{"pair": "V–V", "distance_Å": 4.67, "neighbours": 2, "spins": "parallel", "J_meV": 0.1}, {"pair": "V–V", "distance_Å": 4.97, "neighbours": 2, "spins": "parallel", "J_meV": 0.13}, {"pair": "V–V", "distance_Å": 5.41, "neighbours": 8, "spins": "opposed", "J_meV": -0.26}, {"pair": "V–V", "distance_Å": 6.82, "neighbours": 2, "spins": "parallel", "J_meV": 0.04}]}, "ground_state": {"method": "r²SCAN+U", "program": "dft", "energy_above_hull_meV_per_atom": 50, "magnetic_order": "antiferromagnetic"}, "notes_on_the_results": {"notes": ["They are fitted to E = −Σ J e·e over pairs of unit vectors, so a positive J favours parallel spins. There are 5 couplings, out to 8.4 Å, which take in those of longer bonds. Of the couplings, 1 is too small to tell from none, and taken as none. The fit has no separate term for one bond within that reach. The fit misses the energies by 0.01 meV per spin, where those energies span 2.1 meV per spin.", "All of one atom's couplings add up to: V +2.62 meV. In such a sum each counts as positive where it favours this order. In the model, parallel spins lie 2.1 meV per spin above this order, with the structure held.", "In the model this order is stable against every small turn, so no spiral, canting or other order lies lower.", "The remaining notes are on the crystal's structure and ground state.", "Another structure of this formula, one from Alexandria in space group P4_2/mnm, lies 29 meV per atom below the crystal."]}, "run_times": {"this_property": ["r²SCAN+U single point, 7 runs (spin-polarised): from 15 s (18 atoms, 48 k-points) to 73 s (36 atoms, 24 k-points) on 4 vCPUs (AMD EPYC), summing to 4.5 min.", "r²SCAN+U single point, 9 runs (36 atoms, spin-polarised): from 14 s (32 k-points) to 29 s (45 k-points) on 16 vCPUs (AMD EPYC), summing to 2.7 min.", "UppASD, classical Heisenberg Monte Carlo temperature scan with the model's ground state and spin waves (2 spins and 14 couplings per cell, supercells of some thousands of spins): 19 s on 16 vCPUs (AMD EPYC).", "Together these used 66 vCPU-minutes."]}}